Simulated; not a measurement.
{"formula": "La2InBi5", "space_group": "Cmmm", "property": "plasma frequency and Fermi velocity", "method": {"name": "r²SCAN+rVV10", "program": "The DFT code and BoltzTraP2 26.3.1", "known_error": "In our tests on 28 metals, its plasma frequencies missed the measured ones by 13% in the median and were mostly too high, most of all in the magnets Fe and FeSn, at 1.7 and 2.6 times the measured."}, "notes": ["BoltzTraP2 interpolated the bands from 7058 irreducible k-points. The sums over the Fermi surface are at 300 K, without spin–orbit coupling. The plasma frequency is Drude's, unscreened. All electrons are taken to have one mean free path λ, which isn't calculated. Correlations that make electrons heavier are left out."], "structure": {"cell": {"a": 9.379, "b": 10.167, "c": 5.068}, "sites": [["La", "4i", 0, 0.2339, 0], ["In", "2c", 0.5, 0, 0.5], ["Bi", "2d", 0, 0, 0.5], ["Bi", "4f", 0.25, 0.25, 0.5], ["Bi", "4g", 0.2694, 0, 0]], "relaxed_in": "r²SCAN+rVV10", "starting_structure": "a calculated one from the Alexandria database"}, "values": {"plasma_frequency_eV": 4.64, "rms_fermi_velocity_1e5_m_per_s": 6.83, "resistivity_times_mean_free_path_1e-16_ohm_m2": 16.9, "lowest_plasma_frequency_eV": 4.22, "highest_plasma_frequency_eV": 5.07, "resistivity_times_mean_free_path_along_best_axis_1e-16_ohm_m2": 14.6, "resistivity_times_mean_free_path_along_worst_axis_1e-16_ohm_m2": 19.5}, "ground_state": {"method": "r²SCAN+rVV10", "program": "dft", "energy_above_hull_meV_per_atom": 43, "magnetic_order": "none"}, "notes_on_the_results": {"notes": ["The plasma frequency is 5.07 eV along c, 4.58 along b and 4.22 along a, with a root mean square of 4.64. On their own k-mesh, these sums have 0.53 states per eV and atom at the Fermi level.", "The resistivity times λ is 14.6 × 10⁻¹⁶ Ω m² along c, 17.3 along b and 19.5 along a, with a harmonic mean of 16.9."]}, "run_times": {"this_property": ["r²SCAN+rVV10 single point with band energies, 14 runs (8 atoms, 200 k-points): from 9 s (bands at 63 k-points) to 76 s (bands at 2,352 k-points) on 16 vCPUs (AMD EPYC), summing to 7.7 min.", "BoltzTraP2, band interpolation and Boltzmann transport, 5 runs (8 atoms, 6 bands): from 5 s (63 irreducible k-points) to 46 s (2,650 irreducible k-points) on 4 vCPUs (AMD EPYC), summing to 83 s.", "BoltzTraP2, band interpolation and Boltzmann transport (8 atoms, 6 bands, 7,058 irreducible k-points): 3.4 min on 32 vCPUs (AMD EPYC).", "Together these used 4.0 vCPU-hours."]}}